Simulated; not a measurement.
{"material": "R-3c AlF₃(11-20) on Pm-3m NiAl(110)", "what": "A dielectric film's permittivity, and the inverse capacitance of its ideal interface, calculated in r²SCAN+rVV10", "check_against_measurements": "The interface capacitance from this method failed its check against measurements, so it is only an ideal, abrupt interface's and shouldn't be taken for a real device's. On six measured capacitors it did worse than guessing, being about 60 m²/F too low for two of amorphous Al₂O₃, for which sapphire stood in, and from 7 too low to 9 too high for the others. The permittivities were far better than guessing, but also missed the bars that were set beforehand: the static one through a few crystals with soft modes, and the electronic one narrowly.", "cell": {"method": "Both lattices are from r²SCAN+rVV10 in VASP, and the electrode is strained to fit the film. This is the pair's smallest fit, whose faces needn't be those that would grow. The learned potential PET-MAD, with D3's dispersion, relaxed 32 placings and chose the endings and how the two lie. r²SCAN+rVV10 in our DFT code then relaxed the stack to 0.01 eV/Å, within any symmetry that it nearly had, and with the electrode's last 3 Å held where that potential left it. The DFT runs have no spin. It wasn't searched for unstable modes, and nothing tests whether the two would react.", "film": {"bulk_lattice_lengths_A": [4.795, 4.795, 12.48], "atoms": 72, "thickness_between_outer_atoms_A": 21.4, "plane_at_the_interface_before_relaxing": "3 F"}, "electrode": {"bulk_lattice_lengths_A": [2.857, 2.857, 2.857], "atoms": 30, "thickness_between_outer_atoms_A": 8.3, "plane_at_the_interface_before_relaxing": "3 Ni and 3 Al", "strain_in_the_plane": "+2.9% and −3.1%"}, "shortest_distance_across": "1.86 Å, from the electrode's Al to the film's F"}, "definitions": "The permittivity is along the film's normal. For a film of thickness t, 1/C per area is t/(ε ε₀) plus this one interface's inverse capacitance, and a capacitor's other interface adds its own. t counts from where the film would begin if all its atoms had the density of its middle, and each Å by which that plane is moved into the film adds 11.29/ε m²/F. A negative value only means that the film acts thinner than t. The added oxide thickness is the same quantity in Å of SiO₂. The electrode's imperfect screening is included. A small part of that, the Fermi level's rise within its bands, was worked out from its levels outside the program. Here t counts from 1.42 Å above the electrode's highest atom. Our DFT code's own output counts t from the input's dielectric_boundary, midway between the two sides, and lacks that small part, so it prints another value.", "with_relaxed_ions": {"method": "r²SCAN+rVV10, on 5×4 k-points with 0.15 eV of Gaussian smearing. A charged sheet over the film draws in 3×10¹² electrons per cm², and the values come from a straight line through the potential's change in the film. The ions relax in its field, at 0 K, with the film free along its normal and in shear but clamped in its plane. Constant forces cancel those that the first relaxation left.", "program": "Our DFT code (PAW, 500 eV)", "known_error": "The permittivity was a median of 4% from measurements at room temperature, on 39 crystals, but four of the five measured above 30 came out 18 to 110% too high. The inverse capacitance failed its check, and in trials on about 40 stacks a thicker film, a tighter relaxation or an electrode's finer k-mesh moved it by up to 0.8 m²/F, but for one that then fell into another structure.", "warnings": ["Some of these results are doubtful; see the notes after them."], "errors_from_the_lines_bend_and_any_leak_alone": {"permittivity": 0.06, "inverse_capacitance_m2_per_F": 0.3}, "static_permittivity": 4.78, "inverse_interface_capacitance_m2_per_F": -5.4, "added_oxide_thickness_A": -1.9, "notes_on_the_results": {"warnings": ["The gate stack's results may be inaccurate because the permittivity varies by 1.2% near the middle of the film. Use a thicker film of one material.", "Relaxing the ions changes the inverse capacitance by 6 m²/F. So large a step can come from a soft shift of the whole film, which depends on this cell's own bonding."]}}, "with_frozen_ions": {"method": "r²SCAN+rVV10, on 5×4 k-points with 0.15 eV of Gaussian smearing. A charged sheet over the film draws in 3×10¹² electrons per cm², and the values come from a straight line through the potential's change in the film. The ions are frozen.", "program": "Our DFT code (PAW, 500 eV)", "known_error": "The permittivity was 5% too high on average, against 36 measured crystals. This inverse capacitance wasn't compared with measurements. A k-mesh twice as fine moved it by up to 0.3 m²/F on ten electrodes. VASP repeated it within 0.5 on five of the six stacks that had a value in both codes.", "errors_from_the_lines_bend_and_any_leak_alone": {"permittivity": 0.002, "inverse_capacitance_m2_per_F": 0.08}, "electronic_permittivity": 1.98, "inverse_interface_capacitance_m2_per_F": 0.9, "added_oxide_thickness_A": 0.3}, "bulk_crystal": {"method": "The dielectric response of the film's bulk crystal in r²SCAN+rVV10, along the film's normal, at 0 K and in a fixed cell", "program": "our DFT code", "known_error": "Against measurements, the electronic value was 5% too high on average (41 crystals). The static one was a median of 5% off (43), but up to 60% too high where a mode is soft, and over three times too high in rutile.", "pressure_at_this_lattice_GPa": 0.3, "static_permittivity": 4.74, "electronic_permittivity": 1.98}, "structure": {"about": "As relaxed above. The first 72 atoms are the film's.", "cell_in_the_plane_A": [[4.997, 0.0], [0.395, 6.914]], "symbols": "F F F Al Al F F F F F F Al Al F F F F F F Al Al F F F F F F Al Al F F F F F F Al Al F F F F F F Al Al F F F F F F Al Al F F F F F F Al Al F F F F F F Al Al F F F Ni Al Ni Al Ni Al Ni Al Ni Al Ni Al Ni Al Ni Al Ni Al Ni Al Ni Al Ni Al Ni Al Ni Al Ni Al", "positions_A": "1.17 6.34 37.45; 4.25 3.93 37.45; 0.01 1.68 36.57; 5.05 3.43 36.11; 0.36 6.85 36.11; 0.21 5.14 35.48; 3.39 0.25 35.32; 1.63 3.11 35.33; 4.05 3.03 34.71; 0.96 0.33 34.70; 2.71 5.14 34.25; 2.84 6.86 33.79; 2.57 3.42 33.79; 2.51 1.68 33.33; 1.08 3.74 32.87; 4.33 6.53 32.86; 1.83 6.52 32.33; 3.59 3.75 32.33; 5.01 1.68 31.88; 5.09 3.41 31.40; 4.93 -0.05 31.40; 5.20 5.14 30.92; 3.43 0.30 30.44; 1.59 3.06 30.45; 4.09 3.06 29.95; 0.93 0.31 29.94; 2.71 5.14 29.49; 2.41 -0.05 28.99; 2.60 3.41 29.00; 2.51 1.68 28.51; 1.12 3.76 28.05; 4.29 6.51 28.04; 1.79 6.51 27.55; 3.62 3.76 27.55; 5.01 1.68 27.08; 5.10 3.41 26.60; 4.91 -0.05 26.59; 5.20 5.14 26.11; 3.43 0.31 25.63; 1.60 3.06 25.65; 4.09 3.05 25.15; 0.93 0.30 25.15; 2.73 5.14 24.67; 2.41 -0.04 24.18; 2.61 3.41 24.20; 2.49 1.69 23.71; 1.11 3.78 23.26; 4.29 6.57 23.21; 1.78 6.51 22.74; 3.63 3.73 22.75; 5.09 1.69 22.20; 5.12 3.43 21.80; 4.91 -0.04 21.76; 5.14 5.15 21.32; 3.43 0.34 20.80; 1.67 3.26 20.88; 4.13 3.06 20.33; 0.96 0.15 20.31; 2.98 5.20 19.59; 2.45 0.04 19.28; 2.65 3.45 19.39; 2.26 1.78 19.00; 1.11 3.90 18.54; 4.00 0.17 18.39; 1.82 6.62 17.79; 3.64 3.43 17.87; 0.38 1.88 16.98; 0.21 3.64 17.04; 4.94 0.11 16.79; 4.76 5.31 16.84; 3.32 0.50 16.07; 1.71 3.97 16.14; 2.53 2.23 6.16; 5.03 2.23 6.00; 4.13 1.07 8.12; 3.43 3.38 8.06; 2.53 2.21 10.09; 5.03 2.22 10.10; 4.08 1.03 12.09; 3.47 3.39 12.04; 2.56 2.29 13.85; 5.04 2.22 14.07; 4.33 4.53 6.16; 1.83 4.53 6.00; 0.93 3.38 8.12; 5.22 5.68 8.06; 4.35 4.55 10.08; 1.85 4.54 10.09; 0.99 3.42 12.07; 5.22 5.68 12.13; 4.28 4.50 13.98; 1.81 4.54 14.35; 1.13 6.84 6.16; 3.63 6.84 6.00; 2.73 5.68 8.12; 1.63 1.07 8.06; 1.11 6.83 10.09; 3.61 6.82 10.10; 2.71 5.68 12.13; 1.59 1.05 12.10; 1.07 6.81 14.06; 3.56 6.86 14.30"}, "run_times": ["structure search with the learned potential PET-MAD and D3 (102 atoms): 264 s on 16 vCPUs (AMD EPYC).", "r²SCAN+rVV10 relaxation of the stack in our DFT code (102 atoms): 419 s on 16 vCPUs (AMD EPYC).", "r²SCAN+rVV10 gating of the stack with frozen ions in our DFT code (102 atoms): 394 s on 16 vCPUs (AMD EPYC).", "r²SCAN+rVV10 gating of the stack with relaxed ions in our DFT code (102 atoms): 1,933 s on 16 vCPUs (AMD EPYC).", "r²SCAN+rVV10 dielectric response of the bulk crystal in our DFT code (8 atoms): 24 s on 16 vCPUs (AMD EPYC)."]}